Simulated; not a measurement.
{"material": "amorphous SiO₂/largely crystalline HfO₂ with an oxide layer of 50% Mg and 50% W", "family": "dipole layers between amorphous silica and largely crystalline hafnia", "design": {"dopant": "Mg", "codopant": "W", "share": 50}, "added_cations_1e14_per_cm2": {"Mg": 3.63, "W": 3.63}, "method": "Learned potentials made this structure. NEP89 quenched the two films, and PET-MAD relaxed them, and then, with every mass set to 25 u, melted the middle of the stack at 5000 K, held it at 3200 K for 4.5 ps, cooled it to 1400 K in 9 ps and then to 100 K, and relaxed it. r²SCAN at 500 eV (PAW, Γ point, dipole correction) then relaxed it for up to 12 steps, towards 0.12 eV/Å. Atoms tagged 0 stayed where the potentials put them, and those tagged 2 moved as one body. The undoped stacks' and crystalline oxides' values were calculated beforehand in the DFT code, with the same PAW files. A threshold shift is the vacuum step of a blank, which is the same stack with a layer of HfO₂, less this stack's.", "check_against_measurements": "This method missed its check: for six elements, differences between mean shifts were 0.32 V off, where 0.25 was allowed and predicting no change gives 0.44. That supports a large change's direction, and not its size. The other quantities are unchecked. No measured shift was compared for W.", "limits": "There is no silicon channel, gate metal or fixed charge, and the layer was put at the interface by hand. The potentials have no explicit long-range electrostatics. PET-MAD's energies favour large dipoles more than r²SCAN's do, so it probably exaggerates differences between layers. The slab's free faces can set its gap. The melt's height is fixed by an assumed volume for each oxide, which the added thickness mostly repeats.", "note": "This is one small glass. Its step scatters from glass to glass by 0.6 to 1.2 V, depending on the layer, so only the mean of many is a prediction. A state's shares are as the DFT code divides it among the atoms, and another division would give other shares.", "zero_of_the_shifts": "The blank only adds HfO₂ to HfO₂, which should shift nothing, yet its vacuum step lies 0.26 ± 0.05 V from that of the stack with no layer, for an unknown cause. So the zero of these shifts is unsure by about that much, and those from the blank were mostly more negative than the measured ones. This layer's mean shift is negative from the blank and positive from the stack with no layer, so the calculation doesn't show which way it moves a threshold.", "threshold_shift_of_all_cells_V": {"mean": -0.218, "standard_error": 0.084, "cells": 128, "mean_from_the_stack_with_no_layer": 0.047}, "r2SCAN": {"vacuum_step_hafnia_less_silica_eV": -0.715, "slab_gap_eV": 3.342, "highest_filled_state_shares": {"O": 0.94, "Si": 0.0, "Hf": 0.04, "W": 0.0, "Mg": 0.02}, "lowest_empty_state_shares": {"O": 0.41, "Si": 0.01, "Hf": 0.06, "W": 0.52, "Mg": 0.0}, "threshold_shift_V": -0.844, "largest_force_left_eV_per_angstrom": 0.11, "dopants": {"Mg": {"effective_coordination_number": 4.57, "oxygen_bond_angstrom": 2.067, "share_of_its_oxygens_on_Si": 0.06, "share_of_its_oxygens_on_Hf": 0.88}, "W": {"effective_coordination_number": 4.35, "oxygen_bond_angstrom": 1.818, "share_of_its_oxygens_on_Si": 0.16, "share_of_its_oxygens_on_Hf": 0.58}}, "Si_O_Si_bridges": 46, "oxygens_on_one_Si": 4, "O_O_bonds": 0}, "structure_from_the_learned_potentials": {"cell_angstrom": [10.5, 10.5, 29.0], "elements": "O O Si O O O O Si Si O O Si O O O Si O O Si Si Si O O Si O O O Si O O Si Si O O O O O Si Si O O O Si Si O O Si O O Si O O O O O O O O O Si O Si Si O O O O Si Si O O Si O Hf O Hf O Hf Hf O O Hf Hf O O O O Hf O O O O O O O Hf O Hf O Hf O Hf O O Hf O O Hf O O O Hf O Hf O O O O O Hf O O O Hf O O O O Hf Hf O Hf Hf Hf O O O Hf O O O O O Hf W O O O O O O O Mg O Mg O O O O W O W O O O W Mg Mg", "tags": "011101000101001110010010000011001100010010101110111010100001101011110111112211121121222211222112111112122111222222221111121112121221121222211222111111111111111111111111", "positions_angstrom": [[2.293, 9.936, 6.982], [7.924, 0.621, 9.618], [5.343, 7.724, 13.41], [2.96, 5.876, 10.395], [10.026, 10.475, 7.188], [9.239, 6.436, 12.087], [7.614, 9.796, 5.879], [3.198, 8.731, 6.388], [0.568, 2.601, 8.456], [3.681, 0.83, 11.863], [9.346, 1.275, 5.091], [4.462, 9.927, 11.489], [1.461, 1.271, 8.463], [9.196, 4.045, 5.222], [5.605, 2.768, 12.034], [6.528, 5.994, 9.548], [4.881, 7.643, 14.958], [6.15, 9.936, 8.034], [1.002, 10.329, 7.882], [6.875, 3.669, 11.578], [3.392, 6.002, 7.264], [3.493, 7.612, 7.541], [7.326, 4.725, 12.714], [0.441, 7.893, 5.588], [5.853, 1.203, 6.073], [0.282, 7.858, 7.229], [1.754, 5.787, 7.331], [6.083, 5.442, 6.53], [7.994, 6.587, 9.789], [5.545, 0.013, 10.443], [0.398, 6.431, 8.04], [9.341, 2.633, 6.011], [6.491, 4.507, 10.218], [3.573, 3.228, 10.498], [2.081, 8.043, 5.316], [0.166, 2.857, 6.914], [4.703, 9.292, 5.906], [2.946, 4.403, 9.583], [6.062, 10.117, 6.418], [10.09, 9.16, 5.007], [3.224, 4.296, 16.719], [6.029, 2.026, 8.534], [3.983, 7.05, 10.956], [9.2, 10.286, 5.782], [0.841, 9.517, 9.289], [1.489, 3.82, 9.112], [0.03, 9.675, 10.665], [9.614, 5.577, 7.444], [10.013, 0.658, 11.072], [4.024, 2.446, 11.852], [9.73, 2.565, 9.337], [6.267, 6.156, 7.973], [5.403, 6.93, 10.205], [4.55, 5.86, 6.063], [0.998, 9.192, 11.901], [10.116, 6.56, 5.076], [7.469, 5.895, 5.757], [5.995, 3.833, 6.534], [8.076, 2.392, 6.991], [6.377, 0.542, 9.184], [5.126, 9.265, 12.834], [9.087, 5.544, 5.867], [8.916, 1.643, 10.367], [3.85, 4.76, 8.234], [9.31, 8.627, 10.664], [3.6, 8.667, 10.836], [6.878, 7.265, 13.157], [9.317, 7.017, 10.56], [6.465, 2.39, 7.016], [8.103, 2.634, 11.335], [0.127, 6.576, 9.639], [8.025, 6.114, 13.166], [6.451, 4.634, 20.348], [10.042, 3.529, 18.534], [4.705, 0.49, 21.984], [8.197, 1.752, 23.563], [9.586, 8.814, 14.138], [1.258, 6.124, 19.928], [6.423, 3.361, 18.737], [6.443, 2.903, 23.992], [6.433, 9.948, 20.264], [4.661, 5.956, 16.457], [9.943, 4.337, 22.46], [9.948, 9.823, 20.327], [4.704, 5.74, 21.978], [9.95, 0.461, 23.937], [1.194, 0.495, 21.979], [4.699, 6.999, 23.56], [2.634, 2.108, 15.534], [8.171, 4.653, 18.368], [9.953, 8.152, 23.99], [8.2, 8.468, 22.177], [4.702, 8.466, 22.171], [7.195, 0.014, 15.759], [9.712, 4.438, 16.572], [4.698, 1.752, 23.563], [6.756, 5.799, 16.393], [4.844, 6.224, 19.933], [4.894, 7.744, 18.297], [3.008, 3.411, 18.651], [2.846, 9.86, 20.038], [1.195, 1.752, 23.562], [1.573, 10.216, 14.624], [1.194, 3.219, 22.17], [1.196, 7.003, 23.557], [9.972, 4.584, 20.279], [9.876, 7.135, 20.067], [1.494, 0.716, 16.498], [6.454, 0.461, 23.934], [4.697, 3.214, 22.168], [2.946, 5.71, 23.922], [9.95, 9.589, 22.463], [8.193, 5.745, 21.98], [2.946, 4.333, 22.458], [8.194, 3.218, 22.172], [1.189, 5.743, 21.977], [8.141, 7.183, 18.114], [1.167, 4.84, 18.34], [4.962, 4.983, 18.321], [9.855, 8.547, 18.567], [2.98, 4.642, 20.267], [2.947, 8.15, 23.988], [1.22, 7.623, 18.508], [8.167, 6.017, 19.929], [10.035, 0.994, 15.948], [6.448, 5.71, 23.936], [2.999, 9.84, 16.852], [6.447, 8.151, 23.993], [3.003, 8.552, 18.479], [6.453, 9.585, 22.466], [8.205, 0.494, 21.981], [1.166, 0.752, 19.836], [8.115, 0.613, 19.858], [6.446, 4.336, 22.462], [4.478, 4.844, 14.736], [9.945, 2.904, 23.99], [2.947, 0.46, 23.93], [8.199, 7.0, 23.564], [2.946, 2.901, 23.988], [3.05, 7.143, 20.095], [0.734, 10.151, 18.12], [1.199, 8.469, 22.166], [9.944, 5.711, 23.932], [2.95, 9.585, 22.463], [8.598, 5.895, 16.552], [1.296, 2.25, 17.976], [1.522, 4.748, 14.791], [10.022, 7.096, 16.659], [1.659, 7.545, 14.326], [6.652, 2.017, 20.12], [4.722, 2.347, 18.395], [8.658, 6.023, 14.664], [1.254, 5.939, 16.511], [9.881, 1.893, 19.738], [6.651, 8.582, 18.79], [4.297, 6.802, 12.532], [2.769, 1.95, 20.047], [6.574, 7.183, 20.228], [3.203, 3.093, 13.098], [2.971, 3.778, 14.85], [2.95, 6.998, 16.711], [0.735, 8.919, 13.713], [7.786, 2.582, 15.019], [8.248, 9.8, 18.32], [7.963, 2.093, 17.848], [8.232, 1.337, 16.112], [4.719, 1.051, 20.1], [3.174, 8.491, 15.421]]}, "structure_after_r2SCAN": {"cell_angstrom": [10.5, 10.5, 29.0], "elements": "O O Si O O O O Si Si O O Si O O O Si O O Si Si Si O O Si O O O Si O O Si Si O O O O O Si Si O O O Si Si O O Si O O Si O O O O O O O O O Si O Si Si O O O O Si Si O O Si O Hf O Hf O Hf Hf O O Hf Hf O O O O Hf O O O O O O O Hf O Hf O Hf O Hf O O Hf O O Hf O O O Hf O Hf O O O O O Hf O O O Hf O O O O Hf Hf O Hf Hf Hf O O O Hf O O O O O Hf W O O O O O O O Mg O Mg O O O O W O W O O O W Mg Mg", "tags": "011101000101001110010010000011001100010010101110111010100001101011110111112211121121222211222112111112122111222222221111121112121221121222211222111111111111111111111111", "positions_angstrom": [[2.293, 9.936, 6.982], [7.968, 0.622, 9.556], [5.386, 7.72, 13.36], [2.956, 5.873, 10.386], [10.026, 10.475, 7.188], [9.267, 6.398, 12.045], [7.614, 9.796, 5.879], [3.198, 8.731, 6.388], [0.568, 2.601, 8.456], [3.703, 0.823, 11.789], [9.346, 1.275, 5.091], [4.497, 9.92, 11.451], [1.461, 1.271, 8.463], [9.196, 4.045, 5.222], [5.626, 2.75, 11.965], [6.557, 5.974, 9.541], [4.978, 7.644, 14.916], [6.15, 9.936, 8.034], [1.002, 10.329, 7.882], [6.912, 3.641, 11.549], [3.392, 6.002, 7.264], [3.493, 7.612, 7.541], [7.35, 4.697, 12.685], [0.441, 7.893, 5.588], [5.853, 1.203, 6.073], [0.282, 7.858, 7.229], [1.754, 5.787, 7.331], [6.083, 5.442, 6.53], [8.0, 6.622, 9.764], [5.627, -0.001, 10.455], [0.398, 6.431, 8.04], [9.341, 2.633, 6.011], [6.578, 4.473, 10.172], [3.582, 3.212, 10.447], [2.081, 8.043, 5.316], [0.166, 2.857, 6.914], [4.703, 9.292, 5.906], [2.94, 4.403, 9.574], [6.062, 10.117, 6.418], [10.09, 9.16, 5.007], [3.352, 4.292, 16.649], [6.029, 2.026, 8.534], [3.99, 7.042, 10.941], [9.2, 10.286, 5.782], [0.854, 9.5, 9.272], [1.485, 3.826, 9.097], [0.058, 9.658, 10.655], [9.614, 5.577, 7.444], [10.04, 0.638, 11.059], [4.045, 2.436, 11.796], [9.743, 2.574, 9.35], [6.267, 6.156, 7.973], [5.414, 6.867, 10.218], [4.55, 5.86, 6.063], [1.057, 9.17, 11.857], [10.116, 6.56, 5.076], [7.469, 5.895, 5.757], [5.995, 3.833, 6.534], [8.076, 2.392, 6.991], [6.408, 0.544, 9.175], [5.141, 9.264, 12.804], [9.087, 5.544, 5.867], [8.942, 1.621, 10.36], [3.85, 4.76, 8.234], [9.332, 8.62, 10.665], [3.648, 8.663, 10.78], [6.906, 7.246, 13.058], [9.327, 7.012, 10.542], [6.465, 2.39, 7.016], [8.124, 2.583, 11.347], [0.137, 6.569, 9.632], [8.05, 6.092, 13.116], [6.558, 4.667, 20.272], [10.154, 3.546, 18.455], [4.82, 0.509, 21.905], [8.312, 1.771, 23.484], [9.638, 8.862, 14.117], [1.365, 6.129, 19.848], [6.526, 3.383, 18.668], [6.558, 2.922, 23.913], [6.549, 9.976, 20.176], [4.76, 5.953, 16.393], [10.058, 4.357, 22.382], [10.059, 9.841, 20.253], [4.82, 5.759, 21.9], [10.065, 0.481, 23.858], [1.309, 0.515, 21.901], [4.814, 7.019, 23.481], [2.69, 2.134, 15.472], [8.283, 4.671, 18.305], [10.068, 8.172, 23.911], [8.316, 8.487, 22.098], [4.817, 8.486, 22.093], [7.217, -0.049, 15.774], [9.784, 4.438, 16.485], [4.813, 1.771, 23.484], [6.849, 5.799, 16.359], [4.96, 6.256, 19.864], [4.993, 7.771, 18.227], [3.116, 3.421, 18.582], [2.943, 9.866, 19.973], [1.31, 1.772, 23.483], [1.636, 10.258, 14.537], [1.309, 3.239, 22.091], [1.312, 7.022, 23.478], [10.094, 4.597, 20.193], [9.984, 7.152, 20.005], [1.568, 0.726, 16.431], [6.569, 0.481, 23.856], [4.812, 3.233, 22.089], [3.062, 5.73, 23.843], [10.065, 9.609, 22.385], [8.308, 5.765, 21.901], [3.061, 4.352, 22.379], [8.31, 3.238, 22.093], [1.304, 5.762, 21.898], [8.249, 7.203, 18.046], [1.273, 4.855, 18.242], [5.058, 4.999, 18.264], [9.969, 8.57, 18.52], [3.07, 4.654, 20.193], [3.062, 8.169, 23.909], [1.315, 7.622, 18.42], [8.269, 6.044, 19.858], [10.096, 0.921, 15.913], [6.563, 5.73, 23.857], [3.073, 9.846, 16.765], [6.562, 8.171, 23.915], [3.097, 8.564, 18.413], [6.568, 9.605, 22.387], [8.32, 0.514, 21.902], [1.281, 0.77, 19.766], [8.226, 0.646, 19.785], [6.561, 4.356, 22.384], [4.567, 4.852, 14.655], [10.06, 2.923, 23.911], [3.062, 0.48, 23.852], [8.314, 7.019, 23.485], [3.061, 2.921, 23.909], [3.153, 7.152, 20.006], [0.851, 10.154, 18.064], [1.315, 8.489, 22.087], [10.059, 5.731, 23.853], [3.066, 9.605, 22.384], [8.691, 5.903, 16.483], [1.404, 2.257, 17.906], [1.613, 4.778, 14.734], [10.113, 7.098, 16.565], [1.709, 7.577, 14.309], [6.772, 2.058, 20.058], [4.836, 2.364, 18.327], [8.707, 6.023, 14.593], [1.346, 5.977, 16.434], [9.982, 1.91, 19.646], [6.757, 8.611, 18.696], [4.291, 6.821, 12.519], [2.884, 1.961, 19.971], [6.687, 7.22, 20.154], [3.244, 3.102, 13.035], [3.053, 3.796, 14.789], [3.056, 7.001, 16.648], [0.783, 8.943, 13.676], [7.859, 2.474, 14.932], [8.38, 9.84, 18.241], [8.03, 2.104, 17.765], [8.287, 1.266, 16.068], [4.846, 1.071, 20.026], [3.262, 8.491, 15.36]]}, "run_times": ["melt and quench of 2 cells with the learned potential PET-MAD, 64 runs (168 atoms): 2,163 to 6,279 s each on 4 vCPUs (AMD EPYC, Intel Xeon).", "r²SCAN relaxation, 128 runs (168 atoms): 108 to 1,215 s each on 16 vCPUs (AMD EPYC, Intel Xeon).", "HSE06 single point, 4 runs (168 atoms): 489 to 774 s each on 16 vCPUs (AMD EPYC)."]}